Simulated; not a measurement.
{"formula": "K3TlAc2O6", "space_group": "C2/m", "property": "effective masses", "method": {"name": "r²SCAN without spin–orbit coupling or phonons, as the bare bands' conductivity masses, averaged over each edge's carriers at 300 K", "program": "The DFT code and BoltzTraP2 26.3.1"}, "notes": ["A carrier's mass is the harmonic mean over directions.", "The distance to the next band is the least at one k-point, among the states within 0.1 eV of the edge.", "Spin–orbit coupling on its heavy atoms can change the masses markedly.", "Coordinates of k are in the reciprocal axes of the conventional cell.", "The remaining notes are on the crystal's structure and ground state.", "The gap in r²SCAN is typically 20 to 30% too narrow, by our tests.", "With spin–orbit coupling a gap in r²SCAN is usually too narrow, so it needn't be nearer the real one than the gap without."], "caution": "Some of these results are doubtful; see the notes after them.", "values": {"electron_mass_mₑ": 0.55, "electron_masses_by_direction_mₑ": {"at 2° from a": 0.51, "along b": 0.53, "at 2° from the normal to the ab plane": 0.64}, "electron_density_of_states_mass_mₑ": 0.53, "effective_density_of_conduction_states_at_300_K_per_cm3": 9.7e+18, "conduction_bottom_at": "Γ", "distance_to_the_next_conduction_band_eV": 3.29, "hole_mass_mₑ": 3.9, "hole_masses_by_direction_mₑ": {"along b": 2.9, "at 2° from a": 3.0, "at 2° from the normal to the ab plane": 12}, "hole_density_of_states_mass_mₑ": 8.4, "effective_density_of_valence_states_at_300_K_per_cm3": 6.1e+20, "valence_top_at": "near k = (0.45, 0, −0.55)", "distance_to_the_next_valence_band_eV": 0.0}, "structure": {"cell": {"a": 6.41, "b": 11.115, "c": 6.627, "beta": 108.45}, "sites": [["K", "2a", 0, 0, 0], ["K", "4g", 0, 0.344, 0], ["Tl", "2d", 0, 0.5, 0.5], ["Ac", "4h", 0, 0.1673, 0.5], ["O", "4i", 0.2473, 0, 0.6995], ["O", "8j", 0.225, 0.3416, 0.702]], "relaxed_in": "r²SCAN", "starting_structure": "a calculated one from the Alexandria database"}, "ground_state": {"method": "r²SCAN", "program": "dft", "energy_above_hull_meV_per_atom": 48, "magnetic_order": "none"}, "notes_on_the_results": {"notes": ["With spin–orbit coupling the valence top is at Γ, so the holes' masses may differ from these."], "on_the_method": {"known_error": "We have no test on bands as narrow as its holes', whose masses depend strongly on the functional, and whose real carriers often hop as small polarons, while in our tests the electrons' masses of 12 semiconductors were 8% off HSE06's."}}, "run_times": {"this_property": ["r²SCAN single point with band energies, 5 runs (12 atoms, 36 k-points): from 8 s (bands at 88 k-points) to 23 s (bands at 288 k-points) on 16 vCPUs (Intel Xeon), summing to 90 s.", "r²SCAN single point with band energies (12 atoms, 36 k-points, bands at 1 k-point): 12 s on 4 vCPUs (Intel Xeon).", "BoltzTraP2, band interpolation and Boltzmann transport (12 atoms, 8 bands, 599 irreducible k-points): 10 s on 4 vCPUs (Intel Xeon).", "Together these used 25 vCPU-minutes."]}}